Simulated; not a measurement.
{"material": "amorphous SiO₂/largely crystalline HfO₂ with an oxide layer of 50% B and 50% Mg", "family": "dipole layers between amorphous silica and largely crystalline hafnia", "design": {"dopant": "Mg", "codopant": "B", "share": 50}, "added_cations_1e14_per_cm2": {"B": 3.63, "Mg": 3.63}, "method": "Learned potentials made this structure. NEP89 quenched the two films, and PET-MAD relaxed them, and then, with every mass set to 25 u, melted the middle of the stack at 5000 K, held it at 3200 K for 4.5 ps, cooled it to 1400 K in 9 ps and then to 100 K, and relaxed it. r²SCAN at 500 eV (PAW, Γ point, dipole correction) then relaxed it for up to 12 steps, towards 0.12 eV/Å. Atoms tagged 0 stayed where the potentials put them, and those tagged 2 moved as one body. The undoped stacks' and crystalline oxides' values were calculated beforehand in the DFT code, with the same PAW files. A threshold shift is the vacuum step of a blank, which is the same stack with a layer of HfO₂, less this stack's.", "check_against_measurements": "This method missed its check: for six elements, differences between mean shifts were 0.32 V off, where 0.25 was allowed and predicting no change gives 0.44. That supports a large change's direction, and not its size. The other quantities are unchecked.", "limits": "There is no silicon channel, gate metal or fixed charge, and the layer was put at the interface by hand. The potentials have no explicit long-range electrostatics. PET-MAD's energies favour large dipoles more than r²SCAN's do, so it probably exaggerates differences between layers. The slab's free faces can set its gap. The melt's height is fixed by an assumed volume for each oxide, which the added thickness mostly repeats.", "note": "This is one small glass. Its step scatters from glass to glass by 0.6 to 1.2 V, depending on the layer, so only the mean of many is a prediction. A state's shares are as the DFT code divides it among the atoms, and another division would give other shares.", "zero_of_the_shifts": "The blank only adds HfO₂ to HfO₂, which should shift nothing, yet its vacuum step lies 0.26 ± 0.05 V from that of the stack with no layer, for an unknown cause. So the zero of these shifts is unsure by about that much, and those from the blank were mostly more negative than the measured ones. This layer's mean shift is negative from the blank and positive from the stack with no layer, so the calculation doesn't show which way it moves a threshold.", "threshold_shift_of_all_cells_V": {"mean": -0.23, "standard_error": 0.079, "cells": 127, "mean_from_the_stack_with_no_layer": 0.039}, "r2SCAN": {"vacuum_step_hafnia_less_silica_eV": -0.566, "slab_gap_eV": 4.046, "highest_filled_state_shares": {"Si": 0.0, "O": 0.95, "Hf": 0.05, "B": 0.0, "Mg": 0.0}, "lowest_empty_state_shares": {"Si": 0.0, "O": 0.41, "Hf": 0.54, "B": 0.02, "Mg": 0.02}, "threshold_shift_V": -0.839, "largest_force_left_eV_per_angstrom": 0.074, "dopants": {"B": {"effective_coordination_number": 2.97, "oxygen_bond_angstrom": 1.37, "share_of_its_oxygens_on_Si": 0.17, "share_of_its_oxygens_on_Hf": 0.83}, "Mg": {"effective_coordination_number": 4.75, "oxygen_bond_angstrom": 2.051, "share_of_its_oxygens_on_Si": 0.26, "share_of_its_oxygens_on_Hf": 0.79}}, "Si_O_Si_bridges": 44, "oxygens_on_one_Si": 8, "O_O_bonds": 0}, "structure_from_the_learned_potentials": {"cell_angstrom": [10.5, 10.5, 28.0], "elements": "Si O Si O O Si Si O Si O O O O Si O Si O O O O Si O Si O O Si Si Si O O O O Si O O Si O O O Si O O O Si O Si O O O O O O O Si Si O O O O O O O Si Si Si O Si O O Si O O O Hf O O O Hf Hf O Hf O O O O O O O O O O Hf O O O Hf O O O Hf O O O O O Hf O O O Hf O Hf O Hf Hf O Hf O O O O O Hf Hf O Hf Hf O O O Hf O Hf Hf O O Hf O O O Hf O Hf Hf O B Mg Mg O O O O O O O Mg B O Mg O B B", "tags": "000011000110111111111010000111101010110101001101010011001110000000001100122111212212122122211111112122112221221221221211122211112212211221222111111111111111111111", "positions_angstrom": [[4.75, 7.036, 8.454], [2.42, 5.132, 5.708], [0.911, 1.338, 5.973], [9.968, 1.146, 5.204], [8.78, 3.038, 10.839], [7.31, 5.664, 9.101], [4.015, 5.354, 6.086], [6.361, 6.863, 8.664], [9.177, 10.267, 5.637], [10.095, 7.762, 9.506], [6.903, 9.206, 12.637], [8.077, 5.046, 7.807], [2.928, 4.119, 12.611], [4.105, 0.625, 10.898], [5.256, 0.666, 12.05], [8.487, 9.542, 12.612], [3.09, 4.285, 10.035], [9.249, 8.344, 11.859], [4.627, 0.751, 9.357], [1.96, 8.749, 9.472], [1.755, 4.665, 9.219], [4.184, 5.686, 7.695], [3.005, 8.266, 10.639], [8.884, 2.545, 7.919], [4.571, 6.675, 5.298], [6.017, 2.934, 6.061], [1.333, 4.062, 6.302], [5.884, 10.32, 13.249], [2.553, 7.351, 11.882], [6.546, 4.517, 9.921], [3.478, 9.685, 11.21], [9.097, 10.41, 7.277], [10.022, 4.03, 11.33], [2.568, 8.235, 5.317], [3.017, 1.803, 11.147], [8.727, 3.839, 6.946], [8.462, 0.629, 11.939], [7.095, 1.264, 9.588], [7.56, 3.459, 5.856], [9.424, 7.11, 10.812], [10.188, 4.301, 6.308], [7.234, 4.429, 12.558], [1.618, 2.688, 5.467], [0.97, 7.788, 8.67], [1.547, 6.246, 8.876], [8.414, 1.489, 10.51], [4.386, 8.223, 7.394], [10.317, 3.648, 12.833], [6.209, 0.022, 7.313], [9.664, 0.805, 9.716], [0.701, 8.116, 7.135], [10.209, 9.089, 5.116], [0.511, 4.013, 10.051], [3.484, 3.356, 11.322], [6.171, 10.5, 5.683], [0.667, 1.459, 7.573], [8.113, 6.416, 10.27], [5.1, 3.221, 11.464], [4.152, 7.438, 9.863], [5.818, 1.536, 5.221], [7.659, 10.104, 5.107], [1.819, 3.884, 7.823], [4.148, 8.184, 5.771], [5.887, 1.155, 8.422], [1.2, 8.951, 5.831], [4.926, 4.071, 5.668], [9.696, 1.158, 8.163], [5.078, 9.391, 5.181], [10.078, 5.8, 11.591], [6.035, 4.547, 11.469], [1.77, 10.483, 5.843], [5.759, 2.565, 7.632], [1.844, 5.744, 14.294], [4.249, 2.583, 22.469], [0.249, 9.586, 20.881], [1.278, 0.724, 19.121], [4.988, 7.886, 17.432], [2.833, 7.908, 17.614], [6.915, 7.833, 21.366], [6.596, 7.862, 19.269], [4.252, 6.081, 22.468], [3.106, 0.833, 22.891], [6.57, 9.982, 16.843], [5.548, 7.831, 22.838], [6.723, 6.15, 16.817], [0.251, 6.085, 20.88], [5.499, 9.585, 20.882], [9.354, 4.755, 16.85], [0.296, 4.332, 22.835], [8.025, 2.583, 21.077], [8.027, 6.083, 21.075], [2.544, 4.547, 17.734], [7.586, 8.069, 15.238], [9.083, 9.943, 14.05], [6.576, 2.616, 16.886], [5.645, 6.122, 18.649], [8.954, 2.276, 18.438], [8.948, 10.427, 18.253], [8.355, 4.333, 22.888], [8.749, 6.525, 16.149], [5.496, 2.584, 20.882], [3.107, 7.834, 22.89], [1.852, 6.216, 16.631], [3.592, 6.236, 18.516], [0.246, 2.582, 20.878], [9.501, 2.582, 22.465], [3.105, 4.334, 22.893], [6.594, 0.798, 14.313], [5.547, 4.332, 22.838], [9.503, 9.582, 22.469], [4.648, 1.165, 18.02], [9.5, 6.082, 22.466], [0.299, 0.834, 22.837], [5.737, 2.754, 18.722], [1.664, 4.333, 21.364], [2.777, 9.584, 21.078], [0.216, 9.392, 18.667], [5.499, 6.082, 20.881], [7.038, 0.933, 19.181], [1.439, 7.91, 19.149], [1.447, 4.258, 19.243], [8.357, 0.835, 22.893], [4.251, 9.583, 22.467], [6.914, 0.833, 21.367], [7.989, 3.323, 14.505], [5.612, 9.558, 18.625], [5.674, 7.516, 15.573], [3.712, 0.34, 15.649], [2.774, 2.584, 21.08], [2.778, 6.082, 21.078], [2.689, 0.73, 17.547], [5.547, 0.835, 22.84], [1.664, 0.832, 21.363], [3.502, 5.967, 13.02], [1.984, 2.601, 17.232], [8.026, 9.583, 21.084], [1.666, 7.833, 21.364], [3.618, 9.549, 18.546], [8.357, 7.83, 22.892], [0.298, 7.834, 22.836], [6.913, 4.333, 21.364], [4.423, 4.004, 18.036], [8.459, 9.754, 16.11], [8.45, 3.041, 16.506], [1.453, 9.614, 17.106], [7.854, 4.481, 13.769], [0.423, 2.585, 18.912], [10.426, 5.488, 13.565], [9.03, 1.253, 15.843], [4.757, 6.187, 14.565], [0.034, 6.815, 15.16], [8.446, 5.619, 14.242], [6.74, 4.45, 19.225], [3.394, 8.431, 15.615], [4.859, 9.347, 14.142], [8.506, 1.506, 13.887], [8.346, 1.07, 18.651], [5.116, 5.792, 11.855], [5.628, 1.083, 16.041], [9.428, 8.276, 17.171], [3.862, 9.594, 15.12], [1.276, 6.317, 15.373]]}, "structure_after_r2SCAN": {"cell_angstrom": [10.5, 10.5, 28.0], "elements": "Si O Si O O Si Si O Si O O O O Si O Si O O O O Si O Si O O Si Si Si O O O O Si O O Si O O O Si O O O Si O Si O O O O O O O Si Si O O O O O O O Si Si Si O Si O O Si O O O Hf O O O Hf Hf O Hf O O O O O O O O O O Hf O O O Hf O O O Hf O O O O O Hf O O O Hf O Hf O Hf Hf O Hf O O O O O Hf Hf O Hf Hf O O O Hf O Hf Hf O O Hf O O O Hf O Hf Hf O B Mg Mg O O O O O O O Mg B O Mg O B B", "tags": "000011000110111111111010000111101010110101001101010011001110000000001100122111212212122122211111112122112221221221221211122211112212211221222111111111111111111111", "positions_angstrom": [[4.75, 7.036, 8.454], [2.42, 5.132, 5.708], [0.911, 1.338, 5.973], [9.968, 1.146, 5.204], [8.742, 3.093, 10.812], [7.3, 5.66, 9.094], [4.015, 5.354, 6.086], [6.361, 6.863, 8.664], [9.177, 10.267, 5.637], [10.121, 7.838, 9.55], [6.782, 9.308, 12.654], [8.077, 5.046, 7.807], [2.831, 4.139, 12.645], [4.057, 0.677, 10.872], [5.182, 0.768, 12.039], [8.372, 9.623, 12.621], [3.035, 4.33, 10.063], [9.11, 8.408, 11.852], [4.606, 0.785, 9.342], [1.997, 8.759, 9.404], [1.712, 4.672, 9.218], [4.184, 5.686, 7.695], [3.007, 8.302, 10.605], [8.884, 2.545, 7.919], [4.571, 6.675, 5.298], [6.017, 2.934, 6.061], [1.333, 4.062, 6.302], [5.77, 10.431, 13.262], [2.481, 7.398, 11.822], [6.468, 4.572, 9.923], [3.462, 9.724, 11.181], [9.097, 10.41, 7.277], [9.96, 4.104, 11.343], [2.568, 8.235, 5.317], [2.953, 1.845, 11.122], [8.727, 3.839, 6.946], [8.384, 0.698, 11.93], [7.084, 1.278, 9.574], [7.56, 3.459, 5.856], [9.388, 7.181, 10.818], [10.188, 4.301, 6.308], [7.162, 4.531, 12.502], [1.618, 2.688, 5.467], [0.97, 7.788, 8.67], [1.503, 6.243, 8.856], [8.391, 1.538, 10.498], [4.386, 8.223, 7.394], [10.184, 3.739, 12.866], [6.209, 0.022, 7.313], [9.648, 0.841, 9.725], [0.701, 8.116, 7.135], [10.209, 9.089, 5.116], [0.462, 4.065, 10.071], [3.408, 3.394, 11.35], [6.171, 10.5, 5.683], [0.667, 1.459, 7.573], [8.146, 6.413, 10.217], [5.022, 3.282, 11.482], [4.165, 7.458, 9.864], [5.818, 1.536, 5.221], [7.659, 10.104, 5.107], [1.819, 3.884, 7.823], [4.148, 8.184, 5.771], [5.887, 1.155, 8.422], [1.2, 8.951, 5.831], [4.926, 4.071, 5.668], [9.696, 1.158, 8.163], [5.078, 9.391, 5.181], [10.039, 5.877, 11.607], [5.931, 4.622, 11.46], [1.77, 10.483, 5.843], [5.759, 2.565, 7.632], [1.65, 5.918, 14.254], [3.96, 2.861, 22.456], [-0.04, 9.864, 20.868], [1.032, 0.993, 19.096], [4.728, 8.111, 17.433], [2.579, 8.162, 17.599], [6.626, 8.111, 21.353], [6.329, 8.12, 19.26], [3.962, 6.36, 22.455], [2.817, 1.112, 22.878], [6.318, 10.193, 16.834], [5.259, 8.109, 22.826], [6.492, 6.373, 16.827], [-0.038, 6.363, 20.868], [5.21, 9.863, 20.869], [9.132, 4.932, 16.828], [0.007, 4.611, 22.822], [7.736, 2.861, 21.064], [7.738, 6.361, 21.062], [2.298, 4.803, 17.717], [7.35, 8.247, 15.232], [8.95, 10.047, 14.06], [6.357, 2.84, 16.87], [5.367, 6.372, 18.655], [8.698, 2.464, 18.425], [8.661, 10.609, 18.258], [8.066, 4.611, 22.876], [8.522, 6.712, 16.15], [5.207, 2.862, 20.869], [2.818, 8.112, 22.877], [1.645, 6.458, 16.584], [3.318, 6.49, 18.524], [-0.043, 2.86, 20.865], [9.211, 2.86, 22.452], [2.815, 4.612, 22.88], [6.478, 0.909, 14.329], [5.257, 4.61, 22.825], [9.214, 9.86, 22.456], [4.377, 1.44, 18.003], [9.211, 6.36, 22.453], [0.01, 1.112, 22.825], [5.481, 3.02, 18.699], [1.375, 4.611, 21.352], [2.488, 9.862, 21.066], [-0.023, 9.663, 18.658], [5.21, 6.36, 20.868], [6.766, 1.169, 19.165], [1.183, 8.182, 19.135], [1.212, 4.517, 19.23], [8.068, 1.113, 22.88], [3.962, 9.861, 22.454], [6.625, 1.111, 21.354], [7.822, 3.441, 14.479], [5.352, 9.809, 18.619], [5.438, 7.714, 15.592], [3.517, 0.558, 15.616], [2.485, 2.862, 21.067], [2.489, 6.36, 21.066], [2.434, 0.99, 17.498], [5.258, 1.113, 22.827], [1.374, 1.11, 21.35], [3.352, 6.023, 13.026], [1.744, 2.862, 17.206], [7.737, 9.862, 21.072], [1.376, 8.111, 21.351], [3.363, 9.809, 18.51], [8.068, 8.108, 22.879], [0.009, 8.112, 22.824], [6.624, 4.611, 21.351], [4.186, 4.276, 17.996], [8.218, 9.933, 16.101], [8.236, 3.209, 16.491], [1.198, 9.873, 17.08], [7.698, 4.602, 13.753], [0.167, 2.856, 18.904], [10.226, 5.594, 13.593], [8.844, 1.414, 15.85], [4.543, 6.363, 14.586], [-0.189, 6.965, 15.12], [8.24, 5.756, 14.238], [6.471, 4.707, 19.221], [3.161, 8.656, 15.589], [4.687, 9.524, 14.142], [8.403, 1.623, 13.883], [8.075, 1.267, 18.643], [4.984, 5.836, 11.878], [5.414, 1.305, 16.02], [9.197, 8.465, 17.139], [3.666, 9.805, 15.101], [1.071, 6.511, 15.328]]}, "run_times": ["melt and quench of 2 cells with the learned potential PET-MAD, 64 runs (162 atoms): 2,674 to 4,575 s each on 4 vCPUs (AMD EPYC, Intel Xeon).", "r²SCAN relaxation, 128 runs (162 atoms): 99 to 1,332 s each on 16 vCPUs (AMD EPYC, Intel Xeon).", "HSE06 single point, 4 runs (162 atoms): 365 to 832 s each on 16 vCPUs (AMD EPYC, Intel Xeon)."]}